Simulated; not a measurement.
{"formula": "Sc3US6", "space_group": "P2_1/m", "property": "effective masses", "method": {"name": "r²SCAN without spin–orbit coupling or phonons, as the bare bands' conductivity masses, averaged over each edge's carriers at 300 K", "program": "The DFT code and BoltzTraP2 26.3.1", "known_error": "We have no test on magnets or on bands as narrow as its holes', whose masses depend strongly on the functional, and whose real carriers often hop as small polarons."}, "notes": ["A carrier's mass is the harmonic mean over directions.", "The distance to the next band is the least at one k-point, among the states within 0.1 eV of the edge.", "The moments are held in their order, which a real crystal may have lost at 300 K. Another order, even of nearly the same energy, can halve or double a heavy mass.", "In reality an actinide's 5f bands are much changed by spin–orbit coupling and by correlation, which are left out, so the figures for any edge that is made of them are only a rough guide.", "Coordinates of k are in the reciprocal axes of the conventional cell.", "The remaining notes are on the crystal's structure and ground state.", "A partly filled 5f shell has several states in r²SCAN, and a calculation can end in one that is up to 0.1 eV per atom above the lowest, with another gap and another ranking of the magnetic orders.", "The ground state's moments on uranium are the spins alone, without the orbital moments that spin–orbit coupling brings. The real moments on uranium, and their order, may be quite different, or they may vanish.", "r²SCAN puts the filled 5f levels of uranium too high and the empty ones too low, so the real gap may be much wider than r²SCAN's.", "r²SCAN can choose the wrong magnetic order, or give one to a crystal that really has none."], "caution": "Some of these results are doubtful; see the notes after them.", "structure": {"cell": {"a": 10.664, "b": 3.774, "c": 10.85, "beta": 109.38}, "sites": [["Sc", "2e", 0.0562, 0.25, 0.1631], ["Sc", "2e", 0.3398, 0.25, 0.9109], ["Sc", "2e", 0.8224, 0.25, 0.5009], ["U", "2e", 0.4478, 0.25, 0.3001], ["S", "2e", 0.0238, 0.25, 0.3865], ["S", "2e", 0.1092, 0.25, 0.9429], ["S", "2e", 0.3784, 0.25, 0.5354], ["S", "2e", 0.5814, 0.25, 0.9118], ["S", "2e", 0.702, 0.25, 0.2507], ["S", "2e", 0.7714, 0.25, 0.7316]], "relaxed_in": "r²SCAN", "starting_structure": "a calculated one from the Alexandria database"}, "values": {"electron_mass_mₑ": 2.4, "electron_masses_by_direction_mₑ": {"along b": 0.86, "at 11° from a": 16, "at 11° from the normal to the ab plane": 37}, "electron_density_of_states_mass_mₑ": 5.2, "effective_density_of_conduction_states_at_300_K_per_cm3": 3e+20, "conduction_bottom_at": "zone-boundary point k = (0.5, 0, 0)", "distance_to_the_next_conduction_band_of_its_spin_eV": 0.02, "hole_mass_mₑ": 4.0, "hole_masses_by_direction_mₑ": {"along b": 2.9, "at 10° from the normal to the ab plane": 3.6, "at 10° from a": 8.5}, "hole_density_of_states_mass_mₑ": 4.3, "effective_density_of_valence_states_at_300_K_per_cm3": 2.2e+20, "valence_top_at": "near k = (0.33, 0, 0.36)", "distance_to_the_next_valence_band_of_its_spin_eV": 0.0}, "ground_state": {"method": "r²SCAN", "program": "dft", "energy_above_hull_meV_per_atom": 18, "magnetic_order": "antiferromagnetic"}, "notes_on_the_results": {"notes": ["HSE06 puts the conduction bottom near k = (0.33, 0, 0.33), so the electrons' masses may differ from these."]}, "run_times": {"this_property": ["r²SCAN single point with band energies, 6 runs (20 atoms, 90 k-points, spin-polarised): from 83 s (bands at 44 k-points) to 6.3 min (bands at 320 k-points) on 16 vCPUs (Intel Xeon), summing to 16 min.", "BoltzTraP2, band interpolation and Boltzmann transport (20 atoms, 14 bands, 396 irreducible k-points): 8 s on 4 vCPUs (Intel Xeon).", "Together these used 4.2 vCPU-hours."]}}